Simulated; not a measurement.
{"property": "core-level binding energies and their shifts (XPS)", "surface": "bare CoSi₂(111), ending in a Si–Co–Si trilayer", "species": "SiMeCl3 (trichloro(methyl)silane), after a reaction on the surface. It is split into CH3Cl2Si (bonded to the surface's Co and Si) and Cl (bonded to the surface's Co and Si). Within the adsorbate 1 Si–Cl bond opened.", "structure_from": "r²SCAN+rVV10 in our DFT code relaxed it, after a search with a learned potential. That search was for the whole adsorbate and met this product on the way, so other products may lie lower, and the barrier to it wasn't calculated. In that functional it lies at -1.40 eV from the clean slab and the free adsorbate.", "series": ["Core levels of the products of the adsorption of the methylchlorosilanes on bare CoSi₂(111), ending in a Si–Co–Si trilayer, changing the number of Cl", "Core levels of the products of the adsorption of SiMeCl3 on bare silicides and aluminides, changing the compound"], "slab": "The slab was cut from the bulk crystal, with 3 Si–Co–Si trilayers. The lowest is held at the bulk's places. Here its cell has 55 Si, 27 Co, C, 3 H and 3 Cl in all, on 1.10 nm², which makes 0.91 of the added species per nm².", "definition": "A binding energy is the energy that takes one electron out of that atom's core shell, with the other electrons relaxed and the nuclei held, as in the main line of an X-ray photoelectron spectrum (XPS). It counts from the Fermi level. For a shift from a gas, the clean face's work function is added. A shift is this line less the other, so that a positive one is a higher binding energy. Its initial-state part is the change in the depth of the shell's Kohn–Sham level without a hole, and its final-state part is the rest, which is negative where the hole is better screened. Satellites, multiplets and vibrations are left out.", "method": "Plane-wave PAW DFT in VASP 6.6.1, in r²SCAN, RPBE and PBEsol, all on that one structure, with a cutoff of 450 eV, real-space projectors, Gaussian smearing of 0.15 eV, a shifted 3×3 mesh, and the Coulomb kernel cut off across the vacuum. The PAW files are Si_GW, Co, C, H and Cl_GW. Each energy is the difference of two self-consistent total energies, with and without the hole (ΔSCF). The hole is spherical and has no spin, and the rest of the core is frozen. The runs have no spin. The electron goes to the Fermi level. Our own classical correction, for a charge and its mirror image with the calculated dipole, takes out the repulsion of the hole's periodic images. Charges are Bader's, from critic2, and count the hole's own. They're only a rough guide to a shift, since a hole makes its atom's basin swell, and the border between two atoms of one element moves easily. So a species' gain of Bader electrons overstates what the hole draws from the slab, most of all where its atom is bonded to the surface. A bond here is a distance within about 0.4 Å of the sum of two covalent radii. For H that is 0.3 Å, so a line's fragment may be named without an H that bridges to the surface.", "scale": "The calculation gives only differences, so each functional is made to match one measured line of each element, which no shift depends on: Si 2p3/2 at 107.1 eV in SiH4 gas (our estimate from the 107.3 eV that Ozaki et al., 2016 give for Si 2p, which we take for the doublet's centre); Cl 2p3/2 at 207.39 eV in HCl gas (as given by Beach, 1985); C 1s at 290.84 eV in CH4 gas (as given by Wang and Chong, 2025); Co 2p3/2 at 778.06 eV from the Fermi level in CoTe₂ (as given by Shelke et al., 2025).", "known_errors": "Our lab check was on faces of metals, clean and with atoms or small molecules. r²SCAN missed 19 measured shifts of the substrate's own top atoms by 0.07 eV on average, or 20% of their mean size (RPBE by 0.06 eV and PBEsol by 0.06 eV), and by 0.1 at most, and had the right sign in 15 of the 15 of 0.2 eV or more. It missed 34 binding energies by 0.20 eV on average, or 0.05% (RPBE by 0.26 eV and PBEsol by 0.27 eV), and by 0.7 at most. In a change of those from one species or surface to another it missed by 0.29 eV, or 23% of the changes' mean size. That met our own marks. It had no case like this one, with such a species on this sort of substrate, so these values' errors may be larger. The scale of Co is set in a metallic crystal, and carries over to other materials less well. On such scales r²SCAN's binding energies of gases were off from measurements by -0.1 to +0.1 eV for Sn, -1.2 to -0.3 eV for Ti, -1.1 to -0.3 eV for Cr, +0.3 to +0.4 eV for Fe and +0.2 to +0.9 eV for Co (at most 0.3%), and no other element was tested. A distance between such a line and another element's has that error too, and shifts between like compounds should be surer. On the molecules by which we chose the PAW files, r²SCAN's shifts differed on average from those of all-electron PySCF, whose whole core relaxes, by 0.18 eV for Si (7%; 6 molecules; 0.11 eV in the final-state part alone), 0.09 eV for Cl (3%; 7 molecules; 0.03 eV in the final-state part alone), 0.05 eV for C (1%; 10 molecules; 0.03 eV in the final-state part alone) and 0.04 eV for Co (5%; 2 molecules; 0.17 eV in the final-state part alone). In tests on Al, Cu or Ru, a line moved by 0.02 eV on average and 0.07 at most with the holes twice as far apart, at the same coverage (6 holes, in PBEsol); by 0.01 eV on average and 0.02 at most with a finer k-mesh (6 holes, in PBEsol); by 0.04 eV on average and 0.14 at most with a cutoff of 600 eV and exact projectors (6 holes, in r²SCAN). At the top of a tall species the holes' distance moved one by 0.11 eV. No thicker slab of a metal was tested. No shift of a surface species from a free molecule was checked against measurements, and such a one also has the error of the face's vacuum level. The lines are for this coverage, and include the field of the species in the other cells. In three PBEsol tests outside metals, a quarter of the coverage moved a line by 0.14 to 0.37 eV, or 14 to 27% of the species' change to the vacuum level. A line also depends on its structure: bonds 0.02 Å shorter moved one molecule's Hf 4f by 0.22 eV.", "substrate": {"about": "Its own lines are of a hole in a supercell of 81 atoms of the bulk crystal, at the slab's calculated lattice. The scales' crystals have lattices of their own, so even a pure metal's line can differ a little from the one that sets its scale.", "binding_energy_eV": {"Co 2p3/2": {"r²SCAN": 778.54, "RPBE": 778.61, "PBEsol": 778.59}, "Si 2p3/2": {"r²SCAN": 99.39, "RPBE": 99.5, "PBEsol": 99.58}}, "clean_face's_work_function_eV": {"r²SCAN": 5.29, "RPBE": 5.06, "PBEsol": 5.2}, "work_function_with_the_species_in_r²SCAN_eV": 4.89}, "lines": [{"line": "Si 2p3/2", "atom": "Si1", "which_is": "Si in CH3Cl2Si, bonded to C and 2 Cl, and to Co of the surface", "atoms_like_it_with_itself": 1, "bond_lengths_ang": {"C": [1.86], "Cl": [2.1, 2.27], "surface Co": [2.23]}, "height_over_the_clean_face's_outermost_heavy_atom_ang": 1.8, "binding_energy_eV": {"r²SCAN": 101.03, "RPBE": 101.01, "PBEsol": 101.05}, "shifts": [{"from": "the substrate's own line", "eV": {"r²SCAN": 1.64, "RPBE": 1.51, "PBEsol": 1.47}, "initial-state_part_in_r²SCAN_eV": 1.0, "final-state_part_in_r²SCAN_eV": 0.64}, {"from": "free SiMeCl3's Si bonded to C and 3 Cl", "eV": {"r²SCAN": -2.83, "RPBE": -2.87, "PBEsol": -2.76}, "initial-state_part_in_r²SCAN_eV": -0.12, "final-state_part_in_r²SCAN_eV": -2.71}], "in_r²SCAN": {"bader_charge_without_and_with_the_hole_e": [1.96, 1.12], "species'_gain_of_bader_electrons_with_the_hole": 1.04, "correction_for_the_hole's_images_already_included_eV": -0.02}}, {"line": "Cl 2p3/2", "atom": "Cl2", "which_is": "Cl, bonded to Si and Co of the surface", "atoms_like_it_with_itself": 1, "bond_lengths_ang": {"surface Si": [2.17], "surface Co": [2.41]}, "height_over_the_clean_face's_outermost_heavy_atom_ang": 1.7, "binding_energy_eV": {"r²SCAN": 198.85, "RPBE": 198.88, "PBEsol": 198.94}, "shifts": [{"from": "free SiMeCl3's Cl bonded to Si", "eV": {"r²SCAN": -2.14, "RPBE": -2.25, "PBEsol": -2.13}, "initial-state_part_in_r²SCAN_eV": 1.0, "final-state_part_in_r²SCAN_eV": -3.14}], "in_r²SCAN": {"bader_charge_without_and_with_the_hole_e": [-0.67, -0.1], "species'_gain_of_bader_electrons_with_the_hole": 0.48, "correction_for_the_hole's_images_already_included_eV": -0.01}}, {"line": "C 1s", "atom": "C3", "which_is": "C in CH3Cl2Si, bonded to 3 H and Si", "atoms_like_it_with_itself": 1, "bond_lengths_ang": {"H": [1.09, 1.09, 1.09], "Si": [1.86]}, "height_over_the_clean_face's_outermost_heavy_atom_ang": 3.1, "binding_energy_eV": {"r²SCAN": 283.8, "RPBE": 283.88, "PBEsol": 283.9}, "shifts": [{"from": "free SiMeCl3's C bonded to 3 H and Si", "eV": {"r²SCAN": -1.8, "RPBE": -1.9, "PBEsol": -1.84}, "initial-state_part_in_r²SCAN_eV": 0.25, "final-state_part_in_r²SCAN_eV": -2.05}], "in_r²SCAN": {"bader_charge_without_and_with_the_hole_e": [-0.78, -1.42], "species'_gain_of_bader_electrons_with_the_hole": 0.58, "correction_for_the_hole's_images_already_included_eV": -0.11}}, {"line": "Cl 2p3/2", "atom": "Cl4", "which_is": "Cl in CH3Cl2Si, bonded to Si, and to Si of the surface", "atoms_like_it_with_itself": 1, "bond_lengths_ang": {"Si": [2.27], "surface Si": [2.37]}, "height_over_the_clean_face's_outermost_heavy_atom_ang": 2.3, "binding_energy_eV": {"r²SCAN": 198.99, "RPBE": 199.01, "PBEsol": 199.04}, "shifts": [{"from": "free SiMeCl3's Cl bonded to Si", "eV": {"r²SCAN": -1.99, "RPBE": -2.11, "PBEsol": -2.02}, "initial-state_part_in_r²SCAN_eV": 0.99, "final-state_part_in_r²SCAN_eV": -2.98}], "in_r²SCAN": {"bader_charge_without_and_with_the_hole_e": [-0.73, -0.09], "species'_gain_of_bader_electrons_with_the_hole": 0.56, "correction_for_the_hole's_images_already_included_eV": -0.03}}, {"line": "Cl 2p3/2", "atom": "Cl5", "which_is": "Cl in CH3Cl2Si, bonded to Si", "atoms_like_it_with_itself": 1, "bond_lengths_ang": {"Si": [2.1]}, "height_over_the_clean_face's_outermost_heavy_atom_ang": 2.8, "binding_energy_eV": {"r²SCAN": 198.78, "RPBE": 198.83, "PBEsol": 198.85}, "shifts": [{"from": "free SiMeCl3's Cl bonded to Si", "eV": {"r²SCAN": -2.21, "RPBE": -2.3, "PBEsol": -2.21}, "initial-state_part_in_r²SCAN_eV": 0.14, "final-state_part_in_r²SCAN_eV": -2.35}], "in_r²SCAN": {"bader_charge_without_and_with_the_hole_e": [-0.75, -0.06], "species'_gain_of_bader_electrons_with_the_hole": 0.57, "correction_for_the_hole's_images_already_included_eV": -0.07}}, {"line": "Co 2p3/2", "atom": "Co6", "which_is": "surface Co bonded to 7 Si, and to Cl of the species", "atoms_like_it_with_itself": 1, "bond_lengths_ang": {"Si": "2.26 to 2.38", "species Cl": [2.41]}, "height_over_the_clean_face's_outermost_heavy_atom_ang": -0.5, "binding_energy_eV": {"r²SCAN": 778.29, "RPBE": 778.34, "PBEsol": 778.35}, "shifts": [{"from": "the substrate's own line", "eV": {"r²SCAN": -0.25, "RPBE": -0.26, "PBEsol": -0.24}, "initial-state_part_in_r²SCAN_eV": -0.07, "final-state_part_in_r²SCAN_eV": -0.18}], "in_r²SCAN": {"bader_charge_without_and_with_the_hole_e": [-0.78, -0.53], "correction_for_the_hole's_images_already_included_eV": 0.0}}, {"line": "Si 2p3/2", "atom": "Si7", "which_is": "surface Si bonded to 3 Co and 3 Si, and to Cl of the species", "atoms_like_it_with_itself": 1, "bond_lengths_ang": {"Co": [2.21, 2.24, 2.33], "Si": [2.53, 2.56, 2.58], "species Cl": [2.17]}, "height_over_the_clean_face's_outermost_heavy_atom_ang": -0.1, "binding_energy_eV": {"r²SCAN": 99.56, "RPBE": 99.63, "PBEsol": 99.73}, "shifts": [{"from": "the substrate's own line", "eV": {"r²SCAN": 0.17, "RPBE": 0.14, "PBEsol": 0.15}, "initial-state_part_in_r²SCAN_eV": 0.27, "final-state_part_in_r²SCAN_eV": -0.1}], "in_r²SCAN": {"bader_charge_without_and_with_the_hole_e": [0.91, -0.03], "correction_for_the_hole's_images_already_included_eV": 0.0}}, {"line": "Co 2p3/2", "atom": "Co8", "which_is": "surface Co bonded to 7 Si, and to Si of the species", "atoms_like_it_with_itself": 1, "bond_lengths_ang": {"Si": "2.24 to 2.51", "species Si": [2.23]}, "height_over_the_clean_face's_outermost_heavy_atom_ang": -0.4, "binding_energy_eV": {"r²SCAN": 778.82, "RPBE": 778.85, "PBEsol": 778.83}, "shifts": [{"from": "the substrate's own line", "eV": {"r²SCAN": 0.28, "RPBE": 0.24, "PBEsol": 0.24}, "initial-state_part_in_r²SCAN_eV": 0.37, "final-state_part_in_r²SCAN_eV": -0.09}], "in_r²SCAN": {"bader_charge_without_and_with_the_hole_e": [-1.11, -0.81], "correction_for_the_hole's_images_already_included_eV": 0.0}}, {"line": "Si 2p3/2", "atom": "Si9", "which_is": "surface Si bonded to 3 Co and 2 Si, and to Cl of the species", "atoms_like_it_with_itself": 1, "bond_lengths_ang": {"Co": [2.23, 2.26, 2.28], "Si": [2.55, 2.57], "species Cl": [2.37]}, "height_over_the_clean_face's_outermost_heavy_atom_ang": 0.0, "binding_energy_eV": {"r²SCAN": 99.58, "RPBE": 99.65, "PBEsol": 99.74}, "shifts": [{"from": "the substrate's own line", "eV": {"r²SCAN": 0.19, "RPBE": 0.15, "PBEsol": 0.17}, "initial-state_part_in_r²SCAN_eV": 0.32, "final-state_part_in_r²SCAN_eV": -0.13}], "in_r²SCAN": {"bader_charge_without_and_with_the_hole_e": [0.79, -0.14], "correction_for_the_hole's_images_already_included_eV": 0.0}}], "agreement_of_the_functionals": {"shifts_whose_sign_they_agree_on": 10, "shifts_whose_sign_they_disagree_on": 0, "their_mean_span": "0.08 eV, or 6% of the shifts' mean size"}, "clean_face's_top_atoms'_binding_energies_in_r²SCAN_eV": ["Si bonded to 3 Co and 3 Si, 0.0 Å deep: 98.54", "Co bonded to 7 Si, 0.7 Å deep: 778.24", "Si bonded to 4 Co and 3 Si, 1.4 Å deep: 99.23", "Si bonded to 4 Co, 2.9 Å deep: 99.33"], "structure": {"about": "In Å, with z along the outward normal. The atoms with lines are numbered, and the rest of the species and the slab's nearest atoms follow.", "cell_ang": [[11.259, 0.0, 0.0], [-5.629, 9.75, 0.0], [0.0, 0.0, 22.0]], "atoms": ["Si1 0.00 0.00 0.00", "Cl2 -1.28 -3.85 -0.19", "C3 -1.31 -0.39 1.26", "Cl4 1.52 -1.63 0.44", "Cl5 1.07 1.53 0.94", "Co6 -2.20 -3.28 -2.34", "Si7 -0.22 -4.45 -1.98", "Co8 -0.27 -0.05 -2.21", "Si9 1.64 -1.20 -1.89", "H -0.88 -0.38 2.27", "H -1.78 -1.36 1.07", "H -2.08 0.38 1.20", "Co -0.28 -6.57 -2.60", "Co 3.44 -0.06 -2.56", "Co 1.58 -3.33 -2.70", "Si -2.23 -1.07 -1.88", "Si -0.30 2.18 -1.84", "Si -4.15 -4.42 -1.85", "Si -4.05 -2.24 -3.28", "Si -0.32 -2.19 -3.22", "Si -2.18 -5.46 -3.28", "Si -2.18 -3.30 -4.72", "Si 1.56 1.04 -3.27", "Si -2.15 1.03 -3.28", "Si -0.29 -0.05 -4.72", "Si 1.63 -5.54 -3.33", "Si 3.48 -2.23 -3.32", "Si -0.30 -6.57 -4.87"]}, "run_times": ["the ground state of a slab in VASP, in PBEsol and then RPBE and then r²SCAN (89 atoms): 2,172 s on 16 vCPUs (Intel Xeon).", "a core hole of a slab in VASP, in PBEsol and then RPBE and then r²SCAN, 9 runs (89 atoms): 1,073 to 2,663 s each on 16 vCPUs (AMD EPYC, Intel Xeon)."]}